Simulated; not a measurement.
{"material": "PbZr₀.₅Hf₀.₅O₃/LaLuO₃ on PbZr₀.₅Hf₀.₅O₃(001)", "family": "junctions of perovskite oxides", "design": {"substrate": "PbZr0.5Hf0.5O3", "face": "001", "first": "PbZr0.5Hf0.5O3", "second": "LaLuO3"}, "junction": "PbZr₀.₅Hf₀.₅O₃/LaLuO₃ on PbZr₀.₅Hf₀.₅O₃(001)", "structure": "perovskite", "substrate": "PbZr₀.₅Hf₀.₅O₃", "face": "(001)", "method": {"program": "dft", "version": "0.2.0 for most permittivities and relaxations of superlattices", "settings": "PAW at 520 eV. Each layer is relaxed in r²SCAN as a strained bulk crystal. Its band edges are those of a dielectric-dependent hybrid, which is PBE0 with its share of exact exchange set once to the inverse of the layer's electronic permittivity in r²SCAN. r²SCAN adds the shifts from a finer k-mesh and from spin–orbit coupling. The potentials at the atoms of an r²SCAN superlattice line up the two layers, whose middles are held while the interfaces relax, and the barriers are the mean of its two interfaces'."}, "check_against_measurements": {"summary": "The barrier for holes was compared with five measured junctions (Schafranek et al., 2011; Treske et al., 2015; Baniecki et al., 2017; Kim et al., 2019; Hoffmann et al., 2026), which are too few for a verdict. Two of the five are photoemission values that their authors think 0.3 and 0.4 eV too small, and two more junctions were left out since laboratories disagree. Its mean error was 0.58 eV in a value, more than the measured values' mean size of 0.34 eV, and 0.43 eV in a change between two junctions, which beats predicting no change (0.73 eV) only through one of the five. Two barriers calculated as 1.1 eV were measured as 0.16 and 0.30 eV, and one calculated as −0.54 eV as 0.15 eV. HSE06, which hadn't been chosen beforehand, did better on the same five, with 0.37 eV in a value and 0.16 eV in a change. The barrier for electrons did worse than predicting no change, with a mean error of 1.2 eV on six junctions, whose values were derived from valence offsets and gaps, or from tunnelling fits that their authors call underestimates (Kim et al., 2017 and 2019; Cho et al., 2021). Alloys and the gaps are unchecked.", "properties": {"barrier for holes": {"bar": "missed, with too few cases, an error in a change of 0.43 eV, against a bar of 0.35 and 0.73 for predicting no change, and an error in a value of 0.58 eV, against a bar of 0.17", "least_change_taken_as_resolved": "0.75 eV"}}, "failed": {"barrier for electrons": "an error in a change of 0.83 eV, against a bar of 0.13 and 0.27 for predicting no change"}}, "warnings": "An alloy is one small ordered cell, the interfaces are undoped, and the atoms don't vibrate. Whether a layer could be grown, or would relax its strain, separate or take another structure, is untested. Each bulk layer keeps a centre of inversion, so a ferroelectric is calculated unpolarised. The superlattice's free planes can polarise. In five junctions with a titanate, barring their moves in the plane changed the r²SCAN line-up by up to 0.05 eV. Relaxed in the DFT code's r²SCAN, eleven alloys' lattice constants lay from 0.1% below to 0.8% above the interpolated ones, so an alloy's strains can be out by that much. Two B cations in equal amounts are in rock-salt order, whose gap may be far from a random alloy's. The layers share an AO plane at one interface and a BO₂ plane at the other, and the barriers are the mean of the two. Those planes leave no charge even where the cations' valences differ, so any electron gas is left out.", "definitions": "The barrier for electrons is the second layer's conduction edge less the first's, and that for holes is the first's valence edge less the second's. Of the four methods, the last is the result, and the only one that the check against measurements speaks of. The substrate only sets the lattice in the plane. Strain is positive under tension, against a lattice that in an alloy is interpolated linearly between calculated ones.", "barriers_from_the_first_layer_into_the_second_eV": {"r²SCAN": {"electrons": 1.721, "holes": -0.265}, "HSE06": {"electrons": 2.27, "holes": 0.323}, "dielectric-dependent hybrid": {"electrons": 2.41, "holes": 0.563}, "that hybrid with spin–orbit coupling": {"electrons": 2.775, "holes": 0.342}}, "calculated_alignment": "straddling (type I)", "layers": [{"material": "PbZr₀.₅Hf₀.₅O₃", "is_an_ordered_model_of_an_alloy": true, "strains_along_the_cell_vectors_in_the_plane_percent": [0.0, 0.0], "principal_strains_in_the_plane_percent": [0.0, 0.0], "strain_along_the_growth_percent": -0.08, "mean_bonds_A": {"Zr–O": 2.106, "Hf–O": 2.09}, "mean_B_O_B_angles_degrees": {"in the plane": 158.4, "across the plane": 158.2}, "electronic_permittivity_r2scan": 5.85, "share_of_exact_exchange": 0.171, "orbitals_of_the_edges_r2scan": {"valence": {"O 2p": 0.765, "Pb 6s": 0.225}, "conduction": {"O 2s": 0.144, "O 2p": 0.063, "Zr 4s": 0.006, "Zr 5s": 0.006, "Zr 4d": 0.062, "Hf 5d": 0.048, "Pb 6p": 0.664}}, "gap_eV": {"r²SCAN": 3.129, "HSE06": 3.707, "dielectric-dependent hybrid": 3.841, "that hybrid with spin–orbit coupling": 3.49}, "structure_before_relaxing_A": {"symbols": ["O", "O", "O", "O", "O", "O", "O", "O", "O", "O", "O", "O", "Zr", "Hf", "Hf", "Zr", "Pb", "Pb", "Pb", "Pb"], "cell": [[5.83, 0.0, 0.0], [0.0, 5.83, 0.0], [0.0, 0.0, 8.244]], "positions": [[1.31175, 1.60325, -0.206122], [4.22675, 1.31175, 0.206122], [1.60325, 4.51825, -0.206122], [4.51825, 4.22675, 0.206122], [0.291469, 0.0, 2.061], [2.623531, 2.915, 2.061], [1.31175, 1.60325, 4.328122], [4.22675, 1.31175, 3.915878], [1.60325, 4.51825, 4.328122], [4.51825, 4.22675, 3.915878], [-0.291469, 0.0, 6.183], [3.206469, 2.915, 6.183], [0.0, 0.0, 0.0], [2.915, 2.915, 0.0], [0.0, 0.0, 4.122], [2.915, 2.915, 4.122], [2.915, 0.0, 2.061], [0.0, 2.915, 2.061], [2.915, 0.0, 6.183], [0.0, 2.915, 6.183]]}, "structure_after_relaxing_A": {"symbols": ["O", "O", "O", "O", "O", "O", "O", "O", "O", "O", "O", "O", "Zr", "Hf", "Hf", "Zr", "Pb", "Pb", "Pb", "Pb"], "cell": [[5.83, 0.0, 0.0], [0.0, 5.83, 0.0], [-0.003056, 0.0, 8.23751]], "positions": [[1.279328, 1.642627, 7.937751], [4.182675, 1.280948, 0.297197], [1.644269, 4.549052, 7.940313], [4.547616, 4.187373, 0.299759], [0.393446, 0.041974, 2.06727], [2.520026, 2.956974, 2.051485], [1.266147, 1.634052, 4.415952], [4.195856, 1.272373, 3.818996], [1.631088, 4.557627, 4.418514], [4.560797, 4.195948, 3.821558], [5.433498, -0.041974, 6.17024], [3.306918, 2.873026, 6.186025], [-0.0, -0.0, -0.0], [2.915, 2.915, 0.0], [-0.001528, -0.0, 4.118755], [2.913472, 2.915, 4.118755], [2.954006, -0.069618, 2.056693], [-0.040534, 2.845382, 2.062062], [2.872938, 0.069618, 6.180816], [0.037478, 2.984618, 6.175448]]}}, {"material": "LaLuO₃", "is_an_ordered_model_of_an_alloy": false, "strains_along_the_cell_vectors_in_the_plane_percent": [-1.44, -1.44], "principal_strains_in_the_plane_percent": [-1.44, -1.44], "strain_along_the_growth_percent": 1.39, "mean_bonds_A": {"Lu–O": 2.2}, "warning": "The spin–orbit shift of a valence edge with Lu 4f in it is r²SCAN's, and is too large. In LaLuO₃ the DFT code gives 0.21 eV in r²SCAN, and 0.04 eV in the hybrid itself.", "mean_B_O_B_angles_degrees": {"in the plane": 142.4, "across the plane": 141.9}, "electronic_permittivity_r2scan": 4.37, "share_of_exact_exchange": 0.229, "orbitals_of_the_edges_r2scan": {"valence": {"O 2p": 0.662, "Lu 5p": 0.007, "Lu 4f": 0.293, "La 5p": 0.005, "La 5d": 0.025, "La 4f": 0.008}, "conduction": {"O 2p": 0.018, "Lu 5d": 0.312, "La 5d": 0.126, "La 4f": 0.544}}, "gap_eV": {"r²SCAN": 4.585, "HSE06": 6.3, "dielectric-dependent hybrid": 6.814, "that hybrid with spin–orbit coupling": 6.608}, "structure_before_relaxing_A": {"symbols": ["O", "O", "O", "O", "O", "O", "O", "O", "O", "O", "O", "O", "Lu", "Lu", "Lu", "Lu", "La", "La", "La", "La"], "cell": [[5.83, 0.0, 0.0], [0.0, 5.83, 0.0], [0.0, 0.0, 8.437964]], "positions": [[1.31175, 1.60325, -0.210951], [4.22675, 1.31175, 0.210951], [1.60325, 4.51825, -0.210951], [4.51825, 4.22675, 0.210951], [0.291497, 0.0, 2.109491], [2.623503, 2.915, 2.109491], [1.31175, 1.60325, 4.429933], [4.22675, 1.31175, 4.008031], [1.60325, 4.51825, 4.429933], [4.51825, 4.22675, 4.008031], [-0.291497, 0.0, 6.328473], [3.206497, 2.915, 6.328473], [0.0, 0.0, 0.0], [2.915, 2.915, 0.0], [0.0, 0.0, 4.218982], [2.915, 2.915, 4.218982], [2.915, 0.0, 2.109491], [0.0, 2.915, 2.109491], [2.915, 0.0, 6.328473], [0.0, 2.915, 6.328473]]}, "structure_after_relaxing_A": {"symbols": ["O", "O", "O", "O", "O", "O", "O", "O", "O", "O", "O", "O", "Lu", "Lu", "Lu", "Lu", "La", "La", "La", "La"], "cell": [[5.83, 0.0, 0.0], [0.0, 5.83, 0.0], [0.0, 0.0, 8.481597]], "positions": [[1.150748, 1.766529, 7.930737], [4.065748, 1.148471, 0.55086], [1.764252, 4.681529, 7.930737], [4.679252, 4.063471, 0.55086], [0.68353, 0.264151, 2.120399], [2.23147, 3.179151, 2.120399], [1.150748, 1.766529, 4.791659], [4.065748, 1.148471, 3.689938], [1.764252, 4.681529, 4.791659], [4.679252, 4.063471, 3.689938], [5.14647, -0.264151, 6.361198], [3.59853, 2.650849, 6.361198], [-0.0, -0.0, -0.0], [2.915, 2.915, -0.0], [0.0, -0.0, 4.240798], [2.915, 2.915, 4.240798], [2.998992, -0.259282, 2.120399], [-0.083992, 2.655718, 2.120399], [2.831008, 0.259282, 6.361198], [0.083992, 3.174282, 6.361198]]}}], "superlattice": {"thicknesses_A": {"LaLuO₃": 23.3, "PbZr₀.₅Hf₀.₅O₃": 26.8}, "atoms_held": [1, 3, 6, 8, 11, 14, 17, 20, 23, 26, 29, 31, 34, 36, 39, 42, 45, 48, 51, 53, 56, 59, 63, 66, 70, 73, 76, 79, 82, 85, 89, 92, 95, 98, 102, 105, 108, 111, 115, 118], "structure_before_relaxing_A": {"symbols": ["O", "O", "O", "O", "O", "O", "O", "O", "O", "O", "O", "O", "O", "O", "O", "O", "O", "O", "O", "O", "O", "O", "O", "O", "O", "O", "O", "O", "O", "O", "O", "O", "O", "Lu", "Lu", "Lu", "Lu", "Lu", "Lu", "Lu", "Lu", "Lu", "Lu", "Lu", "La", "La", "La", "La", "La", "La", "La", "La", "La", "La", "La", "O", "O", "O", "O", "O", "O", "O", "O", "O", "O", "O", "O", "O", "O", "O", "O", "O", "O", "O", "O", "O", "O", "O", "O", "O", "O", "O", "O", "O", "O", "O", "O", "O", "O", "O", "O", "O", "O", "O", "Zr", "Zr", "Zr", "Hf", "Hf", "Hf", "Hf", "Hf", "Hf", "Hf", "Zr", "Zr", "Zr", "Pb", "Pb", "Pb", "Pb", "Pb", "Pb", "Pb", "Pb", "Pb", "Pb", "Pb", "Pb", "Pb"], "cell": [[5.83, 0.0, 0.0], [0.0, 5.83, 0.0], [-0.009932, 0.0, 50.096299]], "positions": [[1.140816, 1.766529, 49.545439], [1.150748, 1.766529, 7.930737], [1.150748, 1.766529, 16.412334], [4.065748, 1.148471, 9.032457], [4.065748, 1.148471, 17.514054], [1.75432, 4.681529, 49.545439], [1.764252, 4.681529, 7.930737], [1.764252, 4.681529, 16.412334], [4.679252, 4.063471, 9.032457], [4.679252, 4.063471, 17.514054], [0.68353, 0.264151, 2.120399], [0.68353, 0.264151, 10.601996], [0.68353, 0.264151, 19.083593], [2.23147, 3.179151, 2.120399], [2.23147, 3.179151, 10.601996], [2.23147, 3.179151, 19.083593], [1.150748, 1.766529, 4.791659], [1.150748, 1.766529, 13.273256], [1.150748, 1.766529, 21.754853], [4.065748, 1.148471, 3.689938], [4.065748, 1.148471, 12.171535], [4.065748, 1.148471, 20.653132], [1.764252, 4.681529, 4.791659], [1.764252, 4.681529, 13.273256], [1.764252, 4.681529, 21.754853], [4.679252, 4.063471, 3.689938], [4.679252, 4.063471, 12.171535], [4.679252, 4.063471, 20.653132], [5.14647, 5.565849, 6.361198], [5.14647, 5.565849, 14.842795], [3.59853, 2.650849, 6.361198], [3.59853, 2.650849, 14.842795], [3.59853, 2.650849, 23.324392], [0.0, 0.0, 0.0], [0.0, 0.0, 8.481597], [0.0, 0.0, 16.963194], [2.915, 2.915, 8.481597], [2.915, 2.915, 16.963194], [0.0, 0.0, 4.240798], [0.0, 0.0, 12.722395], [0.0, 0.0, 21.203992], [2.915, 2.915, 4.240798], [2.915, 2.915, 12.722395], [2.915, 2.915, 21.203992], [2.998992, 5.570718, 2.120399], [2.998992, 5.570718, 10.601996], [2.998992, 5.570718, 19.083593], [5.746008, 2.655718, 2.120399], [5.746008, 2.655718, 10.601996], [5.746008, 2.655718, 19.083593], [2.831008, 0.259282, 6.361198], [2.831008, 0.259282, 14.842795], [0.083992, 3.174282, 6.361198], [0.083992, 3.174282, 14.842795], [0.083992, 3.174282, 23.324392], [1.28162, 1.642627, 25.08401], [1.278564, 1.642627, 33.32152], [1.275508, 1.642627, 41.55903], [4.181911, 1.280948, 25.680966], [4.178855, 1.280948, 33.918476], [4.175799, 1.280948, 42.155986], [4.182675, 1.280948, 0.297197], [1.646561, 4.549052, 25.086572], [1.643505, 4.549052, 33.324082], [1.640449, 4.549052, 41.561592], [4.546852, 4.187373, 25.683528], [4.543796, 4.187373, 33.921038], [4.54074, 4.187373, 42.158548], [4.547616, 4.187373, 0.299759], [0.392682, 0.041974, 27.451039], [0.389626, 0.041974, 35.688549], [0.38657, 0.041974, 43.926059], [2.519262, 2.956974, 27.435254], [2.516206, 2.956974, 35.672764], [2.51315, 2.956974, 43.910274], [1.265383, 1.634052, 29.799721], [1.262327, 1.634052, 38.037231], [1.259271, 1.634052, 46.274741], [4.195092, 1.272373, 29.202765], [4.192036, 1.272373, 37.440275], [4.18898, 1.272373, 45.677785], [1.630324, 4.557627, 29.802283], [1.627268, 4.557627, 38.039793], [1.624212, 4.557627, 46.277303], [4.560033, 4.195948, 29.205327], [4.556977, 4.195948, 37.442837], [4.553921, 4.195948, 45.680347], [5.43579, 5.788026, 23.316499], [5.432734, 5.788026, 31.554009], [5.429678, 5.788026, 39.791519], [5.426622, 5.788026, 48.029029], [3.306154, 2.873026, 31.569794], [3.303098, 2.873026, 39.807304], [3.300042, 2.873026, 48.044814], [-0.000764, 0.0, 25.383769], [-0.00382, 0.0, 33.621279], [-0.006876, 0.0, 41.858789], [2.914236, 2.915, 25.383769], [2.91118, 2.915, 33.621279], [2.908124, 2.915, 41.858789], [2.915, 2.915, 0.0], [-0.002292, 0.0, 29.502524], [-0.005348, 0.0, 37.740034], [-0.008404, 0.0, 45.977544], [2.912708, 2.915, 29.502524], [2.909652, 2.915, 37.740034], [2.906596, 2.915, 45.977544], [2.953242, 5.760382, 27.440462], [2.950186, 5.760382, 35.677972], [2.94713, 5.760382, 43.915482], [5.788702, 2.845382, 27.445831], [5.785646, 2.845382, 35.683341], [5.78259, 2.845382, 43.920851], [2.87523, 0.069618, 23.327075], [2.872174, 0.069618, 31.564585], [2.869118, 0.069618, 39.802095], [2.866062, 0.069618, 48.039605], [0.036714, 2.984618, 31.559217], [0.033658, 2.984618, 39.796727], [0.030602, 2.984618, 48.034237]]}, "structure_after_relaxing_A": {"symbols": ["O", "O", "O", "O", "O", "O", "O", "O", "O", "O", "O", "O", "O", "O", "O", "O", "O", "O", "O", "O", "O", "O", "O", "O", "O", "O", "O", "O", "O", "O", "O", "O", "O", "Lu", "Lu", "Lu", "Lu", "Lu", "Lu", "Lu", "Lu", "Lu", "Lu", "Lu", "La", "La", "La", "La", "La", "La", "La", "La", "La", "La", "La", "O", "O", "O", "O", "O", "O", "O", "O", "O", "O", "O", "O", "O", "O", "O", "O", "O", "O", "O", "O", "O", "O", "O", "O", "O", "O", "O", "O", "O", "O", "O", "O", "O", "O", "O", "O", "O", "O", "O", "Zr", "Zr", "Zr", "Hf", "Hf", "Hf", "Hf", "Hf", "Hf", "Hf", "Zr", "Zr", "Zr", "Pb", "Pb", "Pb", "Pb", "Pb", "Pb", "Pb", "Pb", "Pb", "Pb", "Pb", "Pb", "Pb"], "cell": [[5.83, 0.0, 0.0], [0.0, 5.83, 0.0], [-0.009932, 0.0, 50.096299]], "positions": [[1.131397, 1.869525, 49.944173], [1.150748, 1.766529, 7.930737], [1.151924, 1.761094, 16.399613], [4.065748, 1.148471, 9.032457], [4.055345, 1.142101, 17.505219], [1.871793, 4.726591, 49.951045], [1.764252, 4.681529, 7.930737], [1.757492, 4.677309, 16.411428], [4.679252, 4.063471, 9.032457], [4.664597, 4.072995, 17.539764], [0.62945, 0.235831, 2.163118], [0.68353, 0.264151, 10.601996], [0.675179, 0.260717, 19.078575], [2.301259, 3.121159, 2.110409], [2.23147, 3.179151, 10.601996], [2.230521, 3.170751, 19.081862], [1.146304, 1.77361, 4.784423], [1.150748, 1.766529, 13.273256], [0.966605, 1.912639, 21.607543], [4.060034, 1.145205, 3.701036], [4.065748, 1.148471, 12.171535], [4.055578, 1.163488, 20.610984], [1.777434, 4.691054, 4.76506], [1.764252, 4.681529, 13.273256], [1.719284, 4.660514, 21.670017], [4.691996, 4.047761, 3.715614], [4.679252, 4.063471, 12.171535], [4.634738, 4.080867, 20.728861], [5.140586, 5.560791, 6.373282], [5.14647, 5.565849, 14.842795], [3.599639, 2.645869, 6.366207], [3.59853, 2.650849, 14.842795], [3.476796, 2.975693, 23.368691], [0.015214, -0.055574, 0.044332], [0.0, 0.0, 8.481597], [-0.006537, 0.004789, 16.96396], [2.915, 2.915, 8.481597], [2.912015, 2.908153, 16.964549], [-0.018691, -0.00379, 4.260681], [-0.0, 0.0, 12.722395], [-0.005666, 0.026808, 21.175408], [2.931751, 2.913369, 4.259519], [2.915, 2.915, 12.722395], [2.871375, 2.857916, 21.198495], [2.958555, 5.583706, 2.1234], [2.998992, 5.570718, 10.601996], [2.989926, 5.548189, 19.075329], [5.756231, 2.643725, 2.123629], [5.746008, 2.655718, 10.601996], [5.734787, 2.670366, 19.125902], [2.826621, 0.257172, 6.36282], [2.831008, 0.259282, 14.842795], [0.083556, 3.17085, 6.36246], [0.083992, 3.174282, 14.842795], [0.042548, 3.192115, 23.273389], [1.228303, 1.719689, 25.010204], [1.278564, 1.642627, 33.32152], [1.279052, 1.662246, 41.560451], [4.190336, 1.313359, 25.714393], [4.178855, 1.280948, 33.918476], [4.231866, 1.350935, 42.156462], [4.110439, 1.309545, 0.570088], [1.591183, 4.515844, 24.989786], [1.643505, 4.549052, 33.324082], [1.640744, 4.567358, 41.560264], [4.54616, 4.205461, 25.6975], [4.543796, 4.187373, 33.921038], [4.490035, 4.257148, 42.149608], [4.531979, 4.129754, 0.601748], [0.411748, -0.11555, 27.444981], [0.389626, 0.041974, 35.688549], [0.390105, 0.1448, 43.915494], [2.544652, 3.070847, 27.426907], [2.516206, 2.956974, 35.672764], [2.526568, 3.056008, 43.909217], [1.292266, 1.620184, 29.784649], [1.262327, 1.634052, 38.037231], [1.297303, 1.64057, 46.205069], [4.214321, 1.292268, 29.224636], [4.192036, 1.272373, 37.440275], [4.313824, 1.421633, 45.647936], [1.625692, 4.55278, 29.808572], [1.627268, 4.557627, 38.039793], [1.608174, 4.561736, 46.227651], [4.536094, 4.233113, 29.193806], [4.556977, 4.195948, 37.442837], [4.432248, 4.341013, 45.690776], [5.3748, 5.636322, 23.371881], [5.456255, 5.72304, 31.548794], [5.429678, 5.788026, 39.791519], [5.504795, 6.063807, 47.997389], [3.31223, 2.974553, 31.568153], [3.303098, 2.873026, 39.807304], [3.212758, 3.05698, 48.094459], [-0.017102, 0.086586, 25.380997], [-0.00382, 0.0, 33.621279], [-0.011481, -0.011622, 41.852418], [2.926303, 2.905337, 25.360233], [2.91118, 2.915, 33.621279], [2.914016, 2.907506, 41.855625], [2.885179, 2.893055, 0.066841], [0.004179, 0.037203, 29.499243], [-0.005348, 0.0, 37.740034], [-0.00636, -0.044502, 45.963498], [2.911202, 2.890677, 29.500469], [2.909652, 2.915, 37.740034], [2.919469, 2.870625, 45.967938], [2.959902, 5.669224, 27.478879], [2.950186, 5.760382, 35.677972], [2.939918, 5.612389, 43.916026], [5.779122, 3.052221, 27.437797], [5.785646, 2.845382, 35.683341], [5.79432, 2.684404, 43.917137], [2.853994, -0.025818, 23.278129], [2.864628, -0.027214, 31.559761], [2.869118, 0.069618, 39.802095], [2.867667, -0.242303, 48.011104], [0.024621, 3.040003, 31.566938], [0.033658, 2.984618, 39.796727], [0.036058, 2.634583, 48.005942]]}}, "run_times": ["r²SCAN relaxation of a strained layer in the DFT code, 4 runs (20 atoms): 33 to 257 s each on 16 vCPUs (AMD EPYC, Intel Xeon).", "r²SCAN bands and permittivity of a strained layer in the DFT code, 2 runs (20 atoms): 95 to 176 s each on 16 vCPUs (AMD EPYC).", "r²SCAN, HSE06, dielectric-dependent hybrid and spin–orbit levels of a strained layer in the DFT code, 2 runs (20 atoms): 199 to 313 s each on 16 vCPUs (AMD EPYC).", "r²SCAN relaxation of the superlattice (120 atoms): 873 s on 16 vCPUs (AMD EPYC)."]}